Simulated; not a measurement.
{"formula": "NaPbF5", "space_group": "C2/c", "property": "electric field gradients and quadrupole couplings", "method": {"name": "r²SCAN", "program": "dft", "known_error": "In our tests on 74 crystals, 83 quadrupole couplings of various elements lay typically 10% from the measured ones, and within 25% four times in five, though small ones can be far off."}, "notes": ["The gradients are for atoms at rest. Vzz is the tensor's principal value of largest size. A coupling is the size of eQVzz/h, for the isotope's tabulated quadrupole moment Q (Stone, IAEA, INDC(NDS)-0833, 2021). A site's number counts its element's sites in the structure's order.", "Spin–orbit coupling is left out, which can move the gradients at and beside Pb. In our tests it moved some heavy elements' by next to nothing, and Bi's in Bi₂Se₃ by over half.", "We haven't compared a gradient at Pb with measurement, so the known error doesn't cover it.", "The remaining notes are on the crystal's structure and ground state.", "The gap of a halide in r²SCAN is typically 25 to 35% too narrow, by our tests."], "values": {"sites": {"Na": {"Vzz_1e21_V_per_m2": -0.89, "asymmetry": 0.06, "Vzz_axis": "towards a neighbouring F", "isotope": "23Na", "quadrupole_coupling_size_MHz": 2.25, "highest_NQR_line_MHz": 1.13}, "Pb": {"Vzz_1e21_V_per_m2": 39.1, "asymmetry": 0.15}, "F1": {"Vzz_1e21_V_per_m2": 12.5, "asymmetry": 0.44}, "F2": {"Vzz_1e21_V_per_m2": 15.6, "asymmetry": 0.18}, "F3": {"Vzz_1e21_V_per_m2": 17.0, "asymmetry": 0.05}}}, "structure": {"cell": {"a": 9.392, "b": 6.693, "c": 8.294, "beta": 116.49}, "sites": [["Na", "4e", 0, 0.4736, 0.25], ["Pb", "4a", 0, 0, 0], ["F", "4e", 0, 0.1001, 0.25], ["F", "8f", 0.0336, 0.2952, 0.9663], ["F", "8f", 0.2374, 0.0485, 0.6326]], "relaxed_in": "r²SCAN", "starting_structure": "a calculated one from the Alexandria database"}, "ground_state": {"method": "r²SCAN", "program": "dft", "energy_above_hull_meV_per_atom": 21, "magnetic_order": "none"}, "run_times": {"this_property": ["r²SCAN single point with electric field gradients (14 atoms, 189 k-points): 15 s on 16 vCPUs (Intel Xeon)."]}}